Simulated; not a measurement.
{"formula": "FrBa2Ni2F9", "space_group": "R3m", "property": "band gap", "method": {"name": "HSE06, without phonons or spin–orbit coupling, but for the values that name the coupling", "program": "dft", "known_error": "In our tests on 44 magnetic insulators of 3d metals, HSE06 missed the measured gap, mostly an edge of absorption, by 0.7 eV on average, and was usually too wide."}, "notes": ["The least direct gap is taken within one spin.", "Excitations within a partly filled d shell can absorb light far below this gap.", "That is with the moments along c, and is only an estimate, since a magnet's band edges may be other states in the two methods.", "Coordinates of k are in the reciprocal axes of the conventional cell.", "The remaining notes are on the crystal's structure and ground state.", "Nearly all the compounds of Fr from which the hull is built are copies of like elements' compounds, so a missing competing phase is likelier than usual.", "r²SCAN+U can choose the wrong magnetic order, or give one to a crystal that really has none."], "structure": {"cell": {"a": 5.893, "c": 21.36}, "sites": [["Fr", "3a", 0, 0, 0], ["Ba", "3a", 0, 0, 0.2147], ["Ba", "3a", 0, 0, 0.4209], ["Ni", "3a", 0, 0, 0.6047], ["Ni", "3a", 0, 0, 0.8269], ["F", "9b", 0.1585, 0.8415, 0.5435], ["F", "9b", 0.1641, 0.8359, 0.3166], ["F", "9b", 0.1657, 0.8343, 0.7809]], "relaxed_in": "r²SCAN+U (U = 2.4 eV on Ni)", "starting_structure": "a guess, made by putting other elements into another crystal's structure, with its cell estimated from like compounds, by learned potentials and a fit to DFT's volumes"}, "values": {"band_gap_eV": 6.29, "gap_type": "indirect", "valence_top_at": "zone-boundary point k = (0, 0, 1.5)", "conduction_bottom_at": "zone-boundary point k = (0.5, 0, 0.5)", "least_direct_gap_eV": 6.36, "least_direct_gap_at": "zone-boundary point k = (0.5, 0, 0.5)", "band_gap_with_spin_orbit_eV": 6.03, "sizes_of_the_largest_moments_within_atomic_spheres_μB": {"Ni": 1.75}}, "ground_state": {"method": "r²SCAN+U", "program": "dft", "energy_above_hull_meV_per_atom": 30, "band_gap_eV": 5.08, "band_gap_with_spin_orbit_eV": 4.81, "magnetic_order": "ferrimagnetic"}, "notes_on_the_results": {"notes": ["Both edges belong to the spin of the negative moments.", "The gap with spin–orbit coupling is HSE06's, less the 0.26 eV that the coupling takes from the gap in r²SCAN+U on this structure.", "The remaining notes are on the crystal's structure and ground state.", "Its opposed Ni moments are equal, as in an antiferromagnet, and it counts as ferrimagnetic only because no symmetry relates their sites."]}, "run_times": {"this_property": ["HSE06 single point with band energies (14 atoms, 25 k-points, bands at 3 k-points, spin-polarised): 34 s on 16 vCPUs (AMD EPYC)."]}}